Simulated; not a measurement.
{"title": "Selective deposition: a molecule's loss from a full layer of SiMe₃(NMe₂) [(dimethylamino)trimethylsilane] on wurtzite CoO(0001) with 5.7 bridging OH per nm² (a model of cobalt's native oxide), by heat", "notation": "A star marks what is bound to the surface. Where an atom or a bond is called the face's, it may be the layer's.", "scope": "Only a few sorts of loss were searched, and “the by-product” is whatever leaves the layer. The molecule's going back as it came isn't among them. A step that takes a proton of the face's was tried only for a molecule with one nearby. No other isomer of what leaves was searched.", "series": [{"series": "Selective deposition: a molecule's loss from a layer of SiMe₃(NMe₂) [(dimethylamino)trimethylsilane] on each surface, by heat", "what_changes": "the surface"}, {"series": "Selective deposition: a molecule's loss from a layer of each inhibitor on wurtzite CoO(0001) with 5.7 bridging OH per nm² (a model of cobalt's native oxide), by heat", "what_changes": "the inhibitor"}], "method": {"slab": "The slab was cut from the bulk crystal, with 3 bilayers, an OH across each pair of top Co, and H on half of its back's O, so that every Co is Co(II) with four bonds. The whole slab was relaxed, and its lowest bilayer then held. An anneal with a learned potential moved half of the OH to other pairs, which r²SCAN+rVV10 found lower. Its moments are opposed, in the lowest collinear order that a search found, and its lattice is kept hexagonal. It carries a layer of SiC₃H₉ from SiMe₃(NMe₂), held by Si–O bonds, in place of some of the face's H (SiMe₃(NMe₂) + H* → SiC₃H₉* + C₂H₇N), with 4 in the cell, or 2.8 per nm². Learned potentials proposed that packing, and it's full by our own criterion. For each sort of loss up to three molecules were tried, from the half that the potential finds better held (or the nearest pairs, for a disulfide), and the easiest is given. A weaker one may go sooner, and the last ones later. For this record DFT relaxed all but the 40 held atoms of the slab's 168 (Co₄₈Si₄C₁₂H₄₈O₅₆), in a periodic cell of 12.74 by 12.74 Å at 120° (1.40 nm²) that is 27.5 Å high.", "dft": "Plane-wave PAW DFT in our DFT code, with a cutoff of 540 eV (around which the plane waves fade out), the Γ point alone, Gaussian smearing of 0.01 eV and a dipole correction. Each gas is one molecule in a box, at the same cutoff. Structures were converged on r²SCAN+rVV10's own forces, to 0.03 eV/Å unless a doubt says otherwise, by our optimiser, in which a learned potential only chooses the next point. Each energy is then a single point with a search for lower electronic states, magnetic ones included. That search keeps the slab's magnetic order. The values in HSE06-D3(BJ), optB88-vdW and rev-vdW-DF2 are such single points on r²SCAN+rVV10's structures, and not those methods' own minima or saddles. ωB97M-V was run only where r²SCAN+rVV10 gives the slab a gap of over 1.2 eV in all the states concerned.", "search_for_reactions": "The sorts of reaction were chosen by rule, from the molecule's groups and the face's sites. Each was searched with the potential PET-MAD (PET-MAD-S 1.6, learned from r²SCAN without spin), with D3(BJ) added, from many conformers at a few sites of each kind, by climbing from half-made bonds and by driving them. DFT followed the likeliest paths of the likeliest sorts, going by their tops and by how firmly their products are held. A product is its own path's, and a lower one may lie at another site. A saddle has a negative curvature in DFT, and was followed down on both sides. No barrier was searched for between the layer and a path's own start. A lower path, or another reaction altogether, may exist.", "states": "All of these are r²SCAN+rVV10's, unless a key names another method. An atom's number is its place in the cell, and a bonded neighbour is any atom within about 1.3 times the sum of the covalent radii, which at a saddle can be a mere contact. Energies count from the surface before the step, with any arriving gas far away. An imaginary wavenumber is from DFT's curvature along a direction that the optimiser's model gave, so its size is a lower limit. Atoms' moments are Hirshfeld's. A slab's gap and edges are those of the whole thin slab at its k-points, surface states and underside included, so they aren't the material's own. Where a molecule has no bound empty level, its LUMO is a state of its box. The dipole is the whole cell's, and is positive where its positive end is on top. Lists of vibrations hold the other atoms still, and so can give a smaller imaginary one. Positions are those of the molecule and the atoms that hold it, with the vacuum along +z."}, "known_errors": ["This method's transition states missed our check against measurements: r²SCAN+rVV10 put 18 of 19, mostly of small molecules on silicon and metals, lower against the gas than experiments do, and was off by 0.38 eV on average (76% of their mean size, or 3.7 decades in a rate at 250 °C), and rev-vdW-DF2 by 0.30 eV (59%). A second check judged r²SCAN+rVV10's mean errors by pass marks that we fixed beforehand. Its measurements are mostly of small molecules, and its desorptions mostly of weakly bound ones, near 200 K. The 55 free-energy barriers to desorption from metals were 22% off, mostly too high, which passes, but is no better than guessing one value for all (rev-vdW-DF2 was 30% off, mostly too low, and misses). Without Au and Ag r²SCAN+rVV10's error is 32%, which would miss. The 31 on bare oxides and graphite were 18% off, which passes (rev-vdW-DF2 was 29% off, and misses). The 20 prefactors of desorption were 1.5 decades off, mostly too high, which only just passes, but is no better than guessing one value for all. The 16 free-energy barriers to a first reaction on metals were 26% off, mostly too low, which misses (rev-vdW-DF2 was 26% off, mostly too low, and misses). The 14 free-energy barriers to a layer's decomposition on metals were 51% off, mostly too high, which misses, and is no better than guessing one value for all (rev-vdW-DF2 was 50% off, and misses). The worst was four times too high, in a perfect layer that left its fragments no free site, and 3 more layers gave no value. The 10 chances that a precursor reacts at a collision were 4.2 decades off, too high in 8, which misses, and is no better than guessing one value for all (rev-vdW-DF2 was 4.0 decades off, too high in 8, and misses). About half of those references are our estimates from the dose that saturates a face, whereas the calculation is for its best site. The 12 chances that H₂ or CH₄ reacts at a collision with a metal were 1.6 decades off, too high in 12, which passes (rev-vdW-DF2 was 1.0 decades off, too high in 10, and passes). The 43 full layers' densities were 27% off, which misses. On metals the outcome was right for 42 of 43 molecules that react on heating, and 18 of 27 that leave whole, which misses. Another 5 of its slowest cases hadn't ended. No rate was checked for a precursor of Mo, Ru or Hf, on a native oxide, or for any precursor on a layer.", "Four cases with cobalt's spin, three of them on its oxide, were repeated in VASP as r²SCAN+rVV10 single points. Of their 14 energies, 12 agree within 0.03 eV (by 1% of their mean size, on average). The other two are 0.4 and 1.1 eV higher in VASP (32% and 24%), which kept another spin in the first, and probably another electronic state in the second. Two repeats on the metal didn't finish.", "Outside the rates, energies are electronic ones, extrapolated to no smearing, with no zero-point, thermal or entropy terms and no spin–orbit coupling. They hold for this slab and coverage, and the slab's size wasn't varied for this case.", "The layer is one small, perfect patch, and its neighbours' rearranging adds noise to every energy. A molecule beside a gap, a step or an earlier loss may go much sooner. One that has made further bonds to the face or to its neighbours, which this layer leaves out, may go much later.", "These are calculated steps on ideal slabs, and no forecast of whether or where a film grows, even where the methods agree. A rule that we built on such steps called 22 of 50 published cases of selective deposition rightly (44%), where always saying “no selectivity” gets 25.", "On the cobalt oxide, rev-vdW-DF2 and optB88-vdW nearly close the slab's gap (to 0.1 and 0.2 eV, against 0.9 in r²SCAN+rVV10 and 2.6 in HSE06-D3(BJ)), so their values there deserve less trust. For two layers' loss by heat they put the products 0.4 to 1.1 eV (18 to 36%) below r²SCAN+rVV10's, where HSE06-D3(BJ) put them 0.3 eV above."], "doubts": ["A real native oxide is disordered, has the metal beneath it, and is closer to Co(OH)₂ and rock-salt CoO, whose Co has six bonds. Wurtzite stands in for those because a rock-salt slab had several orbital states within about 0.1 eV, between which repeated runs differed. No Hubbard U is applied to Co."], "reactions": [{"sort": "leaving with a proton of the face's", "equation": "C₃H₉OSi* + H* → C₃H₁₀OSi", "reacting_bonds": {"where_the_path's_search_began": "with the proton of an OH bonded to three Co, for the second molecule that was tried", "bonds_to_form": ["H115–O113"], "bonds_to_break": ["O114–H115"], "bonds_free_to_break_or_stay": ["O113–Co90", "O113–Co94", "O113–Co95"]}, "outcome": "One saddle was found on the path.", "doubts": ["Some of these results are doubtful; see the notes after them."], "values": [{"quantity": "energy of the highest saddle, from the surface before it", "eV": {"r²SCAN+rVV10": 1.41, "HSE06-D3(BJ)": 1.61, "optB88-vdW": 0.97, "rev-vdW-DF2": 0.87}, "agreement": "The slab's 4 methods with dispersion agree on the sign, and span 0.74 eV, or 52% of r²SCAN+rVV10's value."}, {"quantity": "reaction energy with all the products on the surface, from the surface before it", "eV": {"r²SCAN+rVV10": 1.34, "HSE06-D3(BJ)": 1.53, "optB88-vdW": 0.92, "rev-vdW-DF2": 0.82}, "agreement": "The slab's 4 methods with dispersion agree on the sign, and span 0.71 eV, or 53% of r²SCAN+rVV10's value."}, {"quantity": "reaction energy with the by-product in the gas, from the surface before it", "eV": {"r²SCAN+rVV10": 2.57, "HSE06-D3(BJ)": 2.9, "optB88-vdW": 2.08, "rev-vdW-DF2": 1.68}, "agreement": "The slab's 4 methods with dispersion agree on the sign, and span 1.22 eV, or 47% of r²SCAN+rVV10's value."}, {"quantity": "desorption energy of the by-product, which includes the surface's relaxation afterwards, with no barrier searched for", "eV": {"r²SCAN+rVV10": 1.24, "HSE06-D3(BJ)": 1.37, "optB88-vdW": 1.16, "rev-vdW-DF2": 0.86}, "agreement": "The slab's 4 methods with dispersion agree on the sign, and span 0.51 eV, or 41% of r²SCAN+rVV10's value."}], "states": [{"state": "the path's start", "is": "a minimum", "energy_eV": 0.0, "lengths_Å": {"H115–O113": 3.24, "O114–H115": 0.96, "O113–Co90": 2.09, "O113–Co94": 2.18, "O113–Co95": 2.27}}, {"state": "the saddle", "is": "a saddle", "energy_eV": 1.4, "lengths_Å": {"H115–O113": 0.97, "O114–H115": 3.23, "O113–Co90": 2.13, "O113–Co94": 4.1, "O113–Co95": 3.66}, "angles_deg": {"O114–H115–O113": 94, "Co90–O113–H115": 103, "Co94–O113–H115": 146, "Co95–O113–H115": 97}, "imaginary_wavenumber_per_cm": 171, "bonded_neighbours_Å": {"Co90": "O75 1.89, O74 1.90, O70 1.92, O113 2.13", "Co94": "O74 1.95, O78 1.96, O79 1.96, O111 2.13", "Co95": "O114 1.94, O80 1.97, O75 1.99, O79 2.05", "O113": "H115 0.97, Si117 1.70, Co90 2.13", "O114": "Co95 1.94, Co91 1.95, Co96 1.97", "H115": "O113 0.97"}, "bader_charges_e": {"Co90": 1.26, "Co94": 1.26, "Co95": 1.26, "O113": -1.43, "O114": -1.2, "H115": 0.59}, "moments_muB": {"cell": 0.0, "Co93": 2.61, "Co88": 2.61, "Co87": -2.61, "Co85": -2.6}, "gap_eV": {"r²SCAN+rVV10": 0.86, "HSE06-D3(BJ)": 2.53}, "dipole_e_Å": -0.09}, {"state": "the path's end", "is": "a minimum", "energy_eV": 1.34, "lengths_Å": {"H115–O113": 0.97, "O114–H115": 4.37, "O113–Co90": 2.1, "O113–Co94": 4.17, "O113–Co95": 3.96}, "bonded_neighbours_Å": {"Co90": "O75 1.88, O74 1.90, O70 1.93, O113 2.10", "Co94": "O74 1.95, O79 1.96, O78 1.96, O111 2.13", "Co95": "O114 1.94, O80 1.96, O75 1.99, O79 2.05", "O113": "H115 0.97, Si117 1.71, Co90 2.10", "O114": "Co95 1.94, Co91 1.95, Co96 1.96", "H115": "O113 0.97"}, "bader_charges_e": {"Co90": 1.26, "Co94": 1.26, "Co95": 1.26, "O113": -1.44, "O114": -1.2, "H115": 0.6}, "moments_muB": {"cell": 0.0, "Co93": 2.61, "Co88": 2.61, "Co87": -2.61, "Co86": 2.6}, "gap_eV": {"r²SCAN+rVV10": 0.86, "HSE06-D3(BJ)": 2.54}, "dipole_e_Å": -0.11}, {"state": "the surface after the step", "is": "a minimum", "bonded_neighbours_Å": {"Co90": "O70 1.82, O75 1.85, O74 1.87", "Co94": "O79 1.95, O74 1.96, O78 1.97, O111 2.08", "Co95": "O114 1.92, O80 1.97, O75 2.01, O79 2.04", "O114": "Co95 1.92, Co91 1.93, Co96 1.95"}, "bader_charges_e": {"Co90": 1.12, "Co94": 1.26, "Co95": 1.27, "O114": -1.19}, "moments_muB": {"cell": 0.0, "Co86": 2.62, "Co93": 2.61, "Co88": 2.61, "Co87": -2.61}, "gap_eV": {"r²SCAN+rVV10": 0.86, "HSE06-D3(BJ)": 2.48}, "band_edges_from_the_vacuum_eV": {"r²SCAN+rVV10": {"highest_filled": -3.75, "lowest_empty": -2.89}, "HSE06-D3(BJ)": {"highest_filled": -4.64, "lowest_empty": -2.15}}, "dipole_e_Å": -0.36}, {"state": "the leaving gas", "is": "a molecule of SiC₃H₁₀O", "lengths_Å": {"H115–O113": 0.96}, "bonded_neighbours_Å": {"O113": "H115 0.96, Si117 1.66", "H115": "O113 0.96"}, "bader_charges_e": {"O113": -1.43, "H115": 0.58}, "homo_lumo_gap_eV": {"r²SCAN+rVV10": 6.59, "HSE06-D3(BJ)": 6.97}}], "vibrations_at_its_top": {"method": "r²SCAN+rVV10, harmonic, with imaginary wavenumbers written as negative", "moving_atoms": "C3H10O2Si", "zero_point_energy_less_the_reactants_eV": -0.02, "wavenumbers_per_cm": [3703, 3110, 3099, 3098, 3093, 3087, 3080, 3012, 3004, 3002, 1462, 1448, 1444, 1439, 1432, 1426, 1270, 1264, 1258, 1037, 865, 858, 848, 759, 758, 746, 695, 687, 667, 620, 429, 420, 396, 336, 278, 251, 218, 211, 201, 171, 152, 138, 123, 104, 78, 51, 49, -181]}, "positions_Å": {"the saddle": "O70 3.09 3.67 12.33; O74 6.31 3.71 12.11; O75 4.79 6.30 12.07; O78 9.65 3.62 12.32; O79 7.89 6.40 12.51; O80 6.46 9.28 12.25; Co90 4.74 4.55 12.77; Co91 3.33 7.42 12.86; Co94 7.96 4.46 12.82; Co95 6.17 7.45 12.91; Co96 4.65 9.93 13.05; O111 7.81 2.73 14.05; O113 4.42 4.89 14.85; O114 4.73 8.19 13.97; H115 3.55 5.32 14.87; Si117 5.28 5.17 16.29; C118 4.55 6.68 17.09; H119 4.52 7.48 16.34; H120 3.55 6.52 17.48; H121 5.19 7.01 17.92; C122 5.12 3.62 17.30; H123 4.08 3.44 17.58; H124 5.70 3.68 18.22; H125 5.47 2.76 16.74; C126 7.06 5.50 15.86; H127 7.55 4.64 15.41; H128 7.60 5.76 16.77; H129 7.14 6.35 15.17", "the surface after the step": "O70 3.03 3.61 12.30; O74 6.31 3.77 12.09; O75 4.80 6.27 12.11; O78 9.64 3.63 12.34; O79 7.89 6.42 12.52; O80 6.46 9.27 12.25; Co90 4.62 4.47 12.47; Co91 3.33 7.42 12.88; Co94 7.96 4.49 12.87; Co95 6.18 7.44 12.96; Co96 4.64 9.93 13.03; O111 7.76 2.81 14.07; O114 4.72 8.21 13.95"}, "notes_on_the_results": {"doubts": ["At the saddle none of the step's own bonds is clearly forming or breaking: each is either well beyond a bond's length or little changed by the unstable mode, in which H115 moves most. So it's either a very loose saddle or that of another motion on the way, such as a group's turning. Values that rest on it are this path's, and a better path may lie lower."]}}], "rates": {"about": "Rates are by transition-state theory, from each named method's energies on r²SCAN+rVV10's structures, with a value for each temperature. The spread is the range of the methods' logarithms. rev-vdW-DF2 and optB88-vdW are close kin, so their agreement shows little. Gases are ideal, with their translation, rigid rotation, symmetry number and spin. Calculated vibrations are r²SCAN+rVV10's harmonic ones, of the whole molecule and of the surface's light atoms that it engages. A small imaginary one counts as real, and any under 50 cm⁻¹ is raised to that. Every site is taken to cover 0.2 nm², to match the calculated one, to ignore its neighbours and to trap each molecule that strikes it while it's empty. Desorption follows from that by detailed balance. “At once” marks a constant over kT/h, about 10¹³ s⁻¹, where this theory fails and no spread is given. A reaction's rate is how fast an unreacted site is converted for good, if that were its only reaction. A layer's group that leaves as a molecule counts as lost only once it's in the gas. Tunnelling, other conformers and a weakly bound molecule's free gliding are left out, so the spread isn't the whole error. These are single steps on an ideal face, and not rates of growth.", "celsius": [150, 250, 350, 450], "reactions": [{"equation": "C₃H₉OSi* + H* → C₃H₁₀OSi", "vibrations": "calculated", "over_its_transition_state": {"log10_prefactor_per_second_at_250_C": 13.6, "arrhenius_activation_energy_eV_at_250_C": {"r²SCAN+rVV10": 1.41, "rev-vdW-DF2": 0.88, "optB88-vdW": 0.98, "HSE06-D3(BJ)": 1.62}, "log10_rate_constant_per_second": {"r²SCAN+rVV10": [-3.2, 0.0, 2.2, 3.8], "rev-vdW-DF2": [3.2, 5.2, 6.5, 7.5], "optB88-vdW": [2.0, 4.2, 5.7, 6.8], "HSE06-D3(BJ)": [-5.6, -1.9, 0.6, 2.4], "spread": [8.8, 7.1, 5.9, 5.1]}}, "log10_reverse_rate_constant_per_second": {"r²SCAN+rVV10": [12.1, 12.3, 12.4, 12.5], "rev-vdW-DF2": [12.4, 12.5, 12.5, 12.6], "optB88-vdW": [12.4, 12.5, 12.5, 12.6], "HSE06-D3(BJ)": [12.0, 12.2, 12.3, 12.4], "spread": [0.4, 0.3, 0.2, 0.2]}, "desorption_of_its_by_product": {"log10_prefactor_per_second_at_250_C": 17.7, "arrhenius_activation_energy_eV_at_250_C": {"r²SCAN+rVV10": 1.13, "rev-vdW-DF2": 0.75, "optB88-vdW": 1.06, "HSE06-D3(BJ)": 1.27}, "log10_rate_constant_per_second": {"r²SCAN+rVV10": [4.2, 6.8, 8.5, 9.8], "rev-vdW-DF2": [8.7, 10.4, 11.6, 12.4], "optB88-vdW": [5.1, 7.5, 9.2, 10.3], "HSE06-D3(BJ)": [2.6, 5.5, 7.4, 8.8], "spread": [6.1, 4.9, 4.2, 3.6]}}, "log10_rate_per_site_per_second": {"r²SCAN+rVV10": [-11.1, -5.5, -1.6, 1.1], "rev-vdW-DF2": [-0.5, 3.1, 5.5, 7.1], "optB88-vdW": [-5.3, -0.7, 2.3, 4.5], "HSE06-D3(BJ)": [-15.0, -8.6, -4.3, -1.2], "spread": [14.5, 11.7, 9.8, 8.3]}}]}, "run_times": ["r²SCAN+rVV10 relaxation in our DFT code, with the learned potential PET-MAD, given Zn for Co, choosing the steps, 2 runs (153 to 168 atoms): 891 to 1,282 s each on 16 vCPUs (Intel Xeon).", "r²SCAN+rVV10 single point in our DFT code, with a search for lower electronic states, 5 runs (153 to 168 atoms): 636 to 1,189 s each on 16 vCPUs (AMD EPYC, Intel Xeon).", "search for the step's paths with the learned potential PET-MAD and D3(BJ) (168 atoms): 2,868 s on 32 vCPUs (AMD EPYC).", "r²SCAN+rVV10 search for saddles and their ends in our DFT code, with the learned potential PET-MAD, given Zn for Co, choosing the steps (168 atoms): 20,780 s on 16 vCPUs (Intel Xeon).", "r²SCAN+rVV10 relaxation of a molecule in our DFT code, with the learned potential PET-MAD choosing the steps (15 atoms): 26 s on 8 vCPUs (Intel Xeon).", "r²SCAN+rVV10 single point of a molecule in our DFT code, with a search for lower electronic states (15 atoms): 38 s on 8 vCPUs (Intel Xeon).", "rev-vdW-DF2 single point of a molecule in our DFT code, with a search for lower electronic states (15 atoms): 56 s on 8 vCPUs (Intel Xeon).", "optB88-vdW single point of a molecule in our DFT code, with a search for lower electronic states (15 atoms): 58 s on 8 vCPUs (Intel Xeon).", "HSE06-D3(BJ) single point of a molecule in our DFT code, with a search for lower electronic states (15 atoms): 30 s on 8 vCPUs (AMD EPYC).", "rev-vdW-DF2 single point in our DFT code, with a search for lower electronic states (168 atoms): 231 s on 16 vCPUs (AMD EPYC).", "optB88-vdW single point in our DFT code, with a search for lower electronic states (168 atoms): 378 s on 16 vCPUs (AMD EPYC).", "HSE06-D3(BJ) single point in our DFT code, with a search for lower electronic states (168 atoms): 1,874 s on 16 vCPUs (AMD EPYC).", "rev-vdW-DF2 single points on 3 structures in our DFT code, with a search for lower electronic states (168 atoms): 1,208 s on 16 vCPUs (Intel Xeon).", "optB88-vdW single points on 3 structures in our DFT code, with a search for lower electronic states (168 atoms): 1,462 s on 16 vCPUs (Intel Xeon).", "HSE06-D3(BJ) single points on 3 structures in our DFT code, with a search for lower electronic states (168 atoms): 12,655 s on 16 vCPUs (Intel Xeon).", "r²SCAN+rVV10 force constants by finite differences in our DFT code, 7 runs (153 to 168 atoms): 1,301 to 6,981 s each on 16 vCPUs (Intel Xeon).", "r²SCAN+rVV10 force constants by finite differences in our DFT code (15 atoms): 455 s on 8 vCPUs (AMD EPYC)."]}